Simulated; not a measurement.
{"formula": "CdAs2", "space_group": "I4_122", "property": "surface energy and band edges", "of": {"face": "(2 1 1)", "terminations": ["As, with CdAs at 0.73 Å beneath it as cut", "Cd, with As at 0.18 Å beneath it as cut"]}, "method": {"name": "r²SCAN+rVV10 on a slab, with HSE06 for the band edges that are marked so", "program": "dft", "known_error": "We haven't tested such a face's values against measurement."}, "notes": ["The surface stress is rough: in our test on one face of a metal, it went from 0.8 to 1.9 N/m with the mesh and the thickness.", "The cut breaks 5.7 Cd–As (2.70 Å) and 1.9 As–As (2.44 Å) bonds per nm², for the two new faces together.", "The slab's two sides differ, so its energy and stress are their means, and any pair of numbers is in the order of the terminations.", "The slab is bare and stoichiometric. A learned potential (PET-OMat) chose its cut and starting positions, from which r²SCAN+rVV10 relaxed it, with its middle held. A reconstruction may have been missed."], "caution": "Some of these results are doubtful; see the notes after them.", "values": {"mean_surface_energy_J_per_m2": 0.67, "ionisation_energy_eV": null, "electron_affinity_eV": null, "mean_tensile_surface_stress_averaged_over_directions_N_per_m": 0.7, "outer_atoms_move_out_from_slab_middle_A": [{"As": 0.15}, {"Cd": -0.66}]}, "structure": {"cell": {"a": 7.98, "c": 4.693}, "sites": [["Cd", "4a", 0, 0, 0], ["As", "8f", 0.4397, 0.25, 0.125]], "relaxed_in": "r²SCAN+rVV10", "starting_structure": "a calculated one from the Materials Project", "slab": {"atoms": 42, "thickness_A": 19.9, "surface_cell": {"a": 6.11, "b": 9.02, "gamma": 107.4}}}, "ground_state": {"method": "r²SCAN+rVV10", "program": "dft", "energy_above_hull_meV_per_atom": 0, "magnetic_order": "none"}, "notes_on_the_results": {"notes": ["Once relaxed, the slab seems to have an electric field inside, which tilts its levels from one face to the other. So its levels are unreliable, and aren't given as values.", "The slab has next to no gap, because its faces have states of their own or charge passes between them. Moments or a larger reconstruction could open a gap and lower the energy.", "Another cut of this face gives 0.78 J/m², as the mean of its two sides.", "The remaining notes are on the crystal's structure and ground state.", "At its size, the gap in r²SCAN+rVV10 is typically 20 to 40% too narrow, by our tests, and can be under half the real one."]}, "run_times": {"this_property": ["The learned potential PET-OMat, first guess at the structure, which DFT may not use (6 atoms): 8 s on 4 vCPUs (Intel Xeon).", "The learned potential PET-OMat, screening and relaxations of candidate slabs, 3 runs (at most 128 atoms): from 26 s (1 face) to 3.8 min (13 faces) on 16 vCPUs, summing to 4.7 min.", "r²SCAN+rVV10 single point, 28 runs: from 25 s (12 atoms, 120 k-points) to 26 min (60 atoms, 30 k-points, cell with vacuum) on 16 vCPUs, summing to 2.0 h.", "r²SCAN+rVV10 single point, 4 runs: from 14 s (6 atoms, 240 k-points) to 2.7 min (6 atoms, 1,242 k-points) on 4 vCPUs, summing to 4.3 min.", "r²SCAN+rVV10 single point, 3 runs (cell with vacuum): from 7.2 min (72 atoms, 42 k-points) to 23 min (84 atoms, 30 k-points) on 32 vCPUs (AMD EPYC), summing to 39 min.", "r²SCAN+rVV10 relaxation in a fixed cell, 14 runs (cell with vacuum): from 3.6 min (48 atoms, 10 k-points, 3 steps) to 2.2 h (84 atoms, 12 k-points, 4 steps) on 16 vCPUs, summing to 4.7 h.", "r²SCAN+rVV10 single point with band energies, 5 runs (cell with vacuum): from 6.2 min (48 atoms, 18 k-points, bands at 18 k-points) to 44 min (72 atoms, 12 k-points, bands at 17 k-points) on 16 vCPUs, summing to 94 min.", "r²SCAN+rVV10 single point with band energies (6 atoms, 6×6×6 k-mesh, bands at 1 k-point): 7 s on 4 vCPUs (AMD EPYC).", "HSE06 single point with band energies (6 atoms, 6×6×6 k-mesh, bands at 3 k-points): 2.0 min on 16 vCPUs (AMD EPYC).", "HSE06 single point, 3 runs (cell with vacuum): from 23 min (30 atoms, 12 k-points) to 53 min (36 atoms, 8 k-points) on 16 vCPUs, summing to 1.7 h.", "HSE06 single point, 3 runs (6 k-points, cell with vacuum): from 19 min (48 atoms) to 45 min (60 atoms) on 32 vCPUs (AMD EPYC), summing to 99 min.", "Together these used 236 vCPU-hours.", "These runs were for 6 cuts of its faces together."]}}